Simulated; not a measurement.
{"formula": "CaLa3As4", "space_group": "Pm-3m", "property": "orbital make-up of the electronic states", "method": {"name": "r²SCAN+rVV10, with Löwdin's projections of the states", "program": "our DFT code", "known_error": "In our tests on 61 crystals, our DFT code and VASP agreed within 0.05 eV on a centre and 1 point on a share nine times in ten, but another choice of orbitals often changes a share by 10 to 60% of itself, and typically moves a centre by 0.1 eV, or by 0.3 for an early metal's d and 0.7 for a metal's p."}, "notes": ["Our DFT code projects the states on free atoms' orbitals, made orthogonal by Löwdin's method, and our own script averages over energy, so counts and shares are approximate.", "A shell's centre is the mean energy of the middle 80% of its filled states, over all its element's atoms, and its marks are the means around their 10% and 90% points. Its count includes its share of the bonds, so a formally empty shell has one too.", "Energies are from the Fermi level, and states are counted down to −12 eV, or −17 for La 5d, As 4s and As 4p. A shell may have gaps between its marks, so its centre is a mean and needn't be a level. Weight in a distant band can pull a mark far out, and the centre too.", "Densities of states are of both spins, and are converged to about 5%, except beside narrow peaks and in dips. Those at the Fermi level are averaged over about 0.1 eV, so beside a steep edge they take in its tail.", "The rest of the states lies in shells that aren't named, such as most elements' outer s, or in no orbital, as between the atoms. Most metals' empty p shells aren't projected on, so their neighbours' counts and shares take in part of that weight.", "The empty d shell of Ca is projected on for the shares, and not for the counts.", "The d shells of Ca and La are wide enough to take in part of the neighbours' states, so their weight in the filled states and at the Fermi level can be too high.", "The f shell of La is empty in the free atom, so its count is mixed in from other states, and its weight in the filled states and at the Fermi level depends much on the projection."], "structure": {"cell": {"a": 6.135}, "sites": [["Ca", "1a", 0, 0, 0], ["La", "3c", 0, 0.5, 0.5], ["As", "1b", 0.5, 0.5, 0.5], ["As", "3d", 0.5, 0, 0]], "relaxed_in": "r²SCAN+rVV10", "starting_structure": "a calculated one from the Alexandria database"}, "values": {"filled_shells": {"La 5d": {"electrons_per_atom": 2.0, "centre_eV": null, "lower_mark_eV": null, "upper_mark_eV": -0.4}, "La 4f": {"electrons_per_atom": 0.2, "centre_eV": -0.74, "lower_mark_eV": -3.9, "upper_mark_eV": -0.1}, "As 4s": {"electrons_per_atom": 1.6, "centre_eV": -9.14, "lower_mark_eV": -9.9, "upper_mark_eV": -8.8}, "As 4p": {"electrons_per_atom": 4.0, "centre_eV": -1.09, "lower_mark_eV": -2.3, "upper_mark_eV": -0.2}}, "states_at_the_fermi_level_per_eV_per_atom": 0.65, "mean_states_per_eV_per_atom_in_ranges_from_the_fermi_level": {"−1.5 to 0 eV": 1.39, "−0.3 to 0 eV": 1.16, "0 to 0.3 eV": 0.36, "0 to 1.5 eV": 0.14}, "shares_at_the_fermi_level_percent": {"As 4p": 74, "La 5d": 13, "La 4f": 7, "Ca 3d": 3, "the rest": 3}, "states_at_the_fermi_level_per_eV_per_atom_of_its_element": {"Ca 3d": 0.18, "La 5d": 0.23, "La 4f": 0.12, "As 4s": 0.003, "As 4p": 0.96}}, "ground_state": {"method": "r²SCAN+rVV10", "program": "our DFT code", "energy_above_hull_meV_per_atom": 88, "magnetic_order": "none"}, "notes_on_the_results": {"notes": ["Part of La 5d lies far down, among the s bands, which pull its lower mark down to −8.3 eV, and can pull its centre too, which comes out at −1.87 eV, so neither is given as a value.", "Within 1.5 eV of the Fermi level the density of states, per eV and atom and averaged over about 0.1 eV, is highest (2.08) at −1.20 eV. It stays above half of that from −1.43 to −0.12 eV. Within 1.5 eV of the Fermi level it is lowest (0.003) at +0.65 eV."]}, "run_times": {"this_property": ["Our DFT code, r²SCAN+rVV10 single point with density of states, 2 runs (8 atoms, 6×6×6 k-mesh, 11×11×11 k-mesh for the density of states): 29 to 30 s each on 4 vCPUs (AMD EPYC).", "Of these, the runs added for the analysis of the shells (methods run: r²SCAN+rVV10) used 2.0 vCPU-minutes.", "Of these, the runs added for the analysis of the Fermi level (methods run: r²SCAN+rVV10) used 1.9 vCPU-minutes.", "A calculation may also rest on runs that weren't added for it."]}}